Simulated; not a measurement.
{"formula": "NbMnRh6", "space_group": "P4/mmm", "property": "relaxed structure and formation energy", "method": {"name": "r²SCAN", "program": "dft", "known_error": "On magnetic metals in our tests, it missed measured formation enthalpies by 0.08 eV per atom and volumes by 2% on average. Its competing phases and elements may have used any of our builds. Put on one zero, their energies agreed within 0.13 meV per atom in nine of ten, but about one magnetic run in fifty ended in another state."}, "notes": ["A learned potential took the relaxation's first steps, and DFT finished it. No distortion of lower symmetry was looked for, except any that an order of spins or orbitals brings, so the crystal may be unstable against one.", "The hull is built from a list of measured and predicted phases of these elements, in the same method. Most of those were relaxed by a learned potential and then loosely by DFT, which in a few left the potential's cell as it was.", "In our tests the cohesive energies of 22 transition metals missed by 0.4 eV per atom on average, and a compound carries its elements' errors in proportion.", "The states at the Fermi level are averaged over about 0.1 eV.", "A label such as Rh1 counts that element's sites, in the structure's order.", "The formation energy is relative to bcc Nb, antiferromagnetic δ-Mn (lower in r²SCAN than its usual form) and fcc Rh.", "Our list of phases has no other structure of this formula, so none was compared.", "r²SCAN can give a metal moments that are too large, or that the real one lacks, and can choose the wrong order."], "structure": {"cell": {"a": 5.435, "c": 3.83}, "sites": [["Nb", "1a", 0, 0, 0], ["Mn", "1c", 0.5, 0.5, 0], ["Rh", "2f", 0, 0.5, 0], ["Rh", "4k", 0.2512, 0.2512, 0.5]], "relaxed_in": "r²SCAN", "before_relaxation": {"source": "a calculated one from the Alexandria database", "space_group": "P4/mmm", "cell": {"a": 5.476, "c": 3.858}, "sites": [["Nb", "1a", 0, 0, 0], ["Mn", "1c", 0.5, 0.5, 0], ["Rh", "2f", 0, 0.5, 0], ["Rh", "4k", 0.2529, 0.2529, 0.5]]}}, "values": {"formation_energy_eV_per_atom": -0.401, "energy_above_hull_meV_per_atom": 3, "cohesive_energy_eV_per_atom": 5.69, "band_gap_eV": 0.0, "states_at_fermi_level_per_eV_per_atom": 0.77, "unenhanced_sommerfeld_coefficient_mJ_per_K2_per_mol_of_atoms": 1.81, "density_g_per_cm3": 11.23, "volume_Å3_per_atom": 14.14, "magnetic_order": "antiferromagnetic", "kind_of_order_is_decided_in_this_method": true, "net_moment_μB_per_formula_unit": 0.0, "dimensions_of_bonding": 3, "is_polar": false, "nearest_neighbours_Å": {"Rh–Rh": 2.7, "Mn–Rh": 2.71, "Nb–Rh": 2.72}, "neighbours": {"Nb": "12 Rh at 2.72 Å [cuboctahedron]", "Mn": "12 Rh (8 at 2.71 and 4 at 2.72 Å) [cuboctahedron]", "Rh1": "8 Rh at 2.71 Å, 2 Nb at 2.72 Å and 2 Mn at 2.72 Å [cuboctahedron]", "Rh2": "8 Rh (2 at 2.70, 4 at 2.71 and 2 at 2.73 Å), 2 Mn at 2.71 Å and 2 Nb at 2.72 Å [cuboctahedron]"}, "shortest_distances_of_other_pairs_Å": {"Nb–Nb": 3.83, "Mn–Mn": 3.83, "Nb–Mn": 3.84}, "lowest_mixture_of_other_formulas": [{"formula": "NbRh3", "space_group": "P6_3/mmc", "share_of_atoms": 0.5, "formation_energy_eV_per_atom": -0.582, "structure_is_from": "the Materials Project"}, {"formula": "MnRh7", "space_group": "Fm-3m", "share_of_atoms": 0.333, "formation_energy_eV_per_atom": -0.129, "structure_is_by_analogy": true}, {"formula": "MnRh", "space_group": "Pm-3m", "share_of_atoms": 0.167, "formation_energy_eV_per_atom": -0.42, "structure_is_from": "the Materials Project"}], "energy_above_that_mixture_meV_per_atom": 3}, "run_times": {"relaxation_and_ground_state": ["The learned potential PET-OMat, first guess at the structure, which DFT may not use (8 atoms): 6 s on 4 vCPUs (Intel Xeon).", "r²SCAN single point, 8 runs (spin-polarised): from 8 s (8 atoms, 72 k-points) to 23 s (16 atoms, 192 k-points, light settings) on 4 vCPUs (AMD EPYC), summing to 2.0 min.", "r²SCAN single point, 4 runs (16 atoms, spin-polarised): from 10 s (160 k-points, light settings) to 28 s (420 k-points) on 16 vCPUs (AMD EPYC), summing to 64 s.", "r²SCAN relaxation, 2 runs (spin-polarised): 11 s (8 atoms, 320 k-points, 6 steps) and 21 s (16 atoms, 180 k-points, 4 steps) on 16 vCPUs (AMD EPYC).", "r²SCAN single point with band energies (16 atoms, 420 k-points, bands at 195 k-points, spin-polarised): 51 s on 16 vCPUs (AMD EPYC).", "Together these used 48 vCPU-minutes."]}}